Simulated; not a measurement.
{"property": "adsorption energy", "adsorbate": "CoCp2", "adsorbate_name": "bis(cyclopentadienyl)cobalt", "adsorbate_formula": "C10H10Co", "surface": "bare Ti(0001)", "series": ["Adsorption of the compounds MCp2 on bare Ti(0001), changing the central atom M", "Adsorption of CoCp2 on the close-packed faces of bare metals, changing the metal"], "definition": "The energy of the slab with one adsorbate, less those of the relaxed clean slab and the free adsorbate, so that a negative one means binding. It has no zero-point, thermal or spin–orbit term.", "method": "Plane-wave PAW DFT, with a dipole correction and Gaussian smearing of 0.2 eV, extrapolated to none. r²SCAN+rVV10 relaxed the slabs at a cutoff of 570 eV with a shifted 2×2 mesh, and their energies are single points with a Γ-centred 3×3 mesh. rev-vdW-DF2 and vdW-DF2 each relaxed the lowest structure and its references again, with no search of its own (so a looser form may be lower in it) and with the slab scaled to its own lattice, at 510 eV (570 for vdW-DF2). The free adsorbate is in a box, at Γ with 0.01 eV of smearing, relaxed from a conformer that the learned potential OrbMol chose. The DFT code's cutoffs are the middle of a smooth edge, and its single points have its search for lower electronic states. Its runs with the adsorbate are spin-polarised, with a free moment.", "slab": "The slab was cut from the bulk crystal, with 4 atomic layers. The lowest 2 are held at the bulk's places. Its cell has 64 Ti, and one adsorbate on one side, which is 0.84 per nm².", "search": "The learned potential PET-MAD with D3, the learned potential PET-OMat with D3 and another learned potential proposed poses from 320 starts and 96 further moves. DFT took a few steps in 14 trials, and went on to relax 1. The search was for the whole molecule, and didn't look for its reactions, whose products may lie much lower. A further search with PET-MAD, from 80 more starts, let the molecule's ligands slip on its metal, and DFT's trials include its best whole poses. Starts were put in contact, so a barrier may lie between the gas and a structure here.", "known_errors": "Against 16 measured energies of NH₃ and small organic molecules on Cu, Ag, Au and Pt, r²SCAN+rVV10 failed our check. It missed them by 0.22 eV on average (31% of their mean), always binding too strongly, and changes between like cases by 0.22 eV (42%). The other methods' errors in the energies were 11% in rev-vdW-DF2, 34% in vdW-DF2 and 55% in RPBE (4 cases). None of those adsorbates had Co. Against the RPA on its own structures, on Cu, Ru, Mo and TiN, r²SCAN+rVV10 bound molecules more strongly by 0.42 eV on average (44%, in 38 cases), and atoms and radicals by 0.45 eV (12%, in 17). rev-vdW-DF2 did so by 21% and 13%. In 70 random cases, two searches that were at least as thorough as this one differed by over 0.05 eV in five (by up to 1.2 eV, or about 50%), and in a sixth only one of them found a minimum with the molecule whole. So a lower structure is missed in a few per cent or more. In 25 cases, 1.3 to 2 times the area moved the energy by 0.02 eV on average (1%), and 0.19 at most. On ten metallic faces two more held layers moved CO's and O's energies by 0.06 eV on average (2%), and by 0.13 at most.", "notes": ["A ligand has slipped or loosened, so that 6 of the molecule's 10 Co–C bonds are still near a normal length.", "This slab's lowest state is magnetic in r²SCAN+rVV10, and more weakly so in RPBE, which wasn't checked against a measurement.", "That magnetism lowers the clean slab by 3.4 eV in r²SCAN+rVV10, which is probably much exaggerated."], "doubts": ["Some of these results are doubtful; see the notes after them."], "adsorption_energy_eV": {"r²SCAN+rVV10": -5.12, "rev-vdW-DF2": -5.61, "vdW-DF2": -3.72}, "agreement": "The 3 functionals agree on the sign. They span 1.89 eV, or 37% of r²SCAN+rVV10's value.", "in_r²SCAN+rVV10": {"geometry": {"about": "A bond here is a distance within 0.4 Å of the sum of two covalent radii, or 0.3 Å with H.", "binding": "Its Co is bonded to 4 Ti of the surface; 3 of its C are each bonded to 2 Ti of the surface; 2 of its C are each bonded to 3 Ti of the surface; 2 of its C are each bonded to 1 Ti of the surface. Within the adsorbate 4 Co–C bonds opened.", "bonds_to_the_surface": {"adsorbate Co (which had bonds to 10 C) to surface Ti": {"ang": [2.35, 2.43, 2.72, 3.12], "bond_index_ICOBI": [0.67, 0.61, 0.36, 0.18]}, "adsorbate C (which had bonds to 2 C, 1 H and 1 Co) to surface Ti": {"ang": [2.07, 2.24, 2.26, 2.29, 2.3, 2.31, 2.32, 2.4, 2.41, 2.43, 2.46, 2.48, 2.75, 2.75], "bond_index_ICOBI": [0.46, 0.4, 0.28, 0.23, 0.3, 0.33, 0.3, 0.22, 0.23, 0.2, 0.27, 0.24, 0.1, 0.12]}}, "height_of_its_lowest_C_over_the_outermost_Ti_ang": 1.49, "its_most_changed_bonds_free_and_adsorbed_ang": {"Co–C": [[2.091, 4.546], [2.066, 4.519], [2.11, 3.319], [2.123, 3.192]], "C–C": [[1.436, 1.566], [1.424, 1.544], [1.414, 1.534], [1.405, 1.522]], "C–H": [[1.078, 1.106], [1.078, 1.099], [1.079, 1.098], [1.079, 1.097]]}, "largest_move_in_the_slab_but_for_H_ang": {"Ti": 0.44}, "shortest_distance_to_its_periodic_images_ang": 3.65}, "parts_of_the_energy_eV": {"straining_the_slab": 0.83, "straining_the_adsorbate": 6.66, "between_its_periodic_images_without_the_slab": -0.01, "joining_the_two_in_those_shapes": -12.6}, "rVV10's_term_within_the_whole_eV": -0.88, "bader_charges_e": {"warning": "Some basins in these runs were ill defined or lay off the nuclei, so these charges are less sure than usual.", "net_on_the_adsorbate's_atoms": -3.38, "at_its_closest_bonds_before_and_after": {"adsorbate Co (which had bonds to 10 C)": [0.79, -0.28], "adsorbate C (which had bonds to 2 C, 1 H and 1 Co)": [-0.13, -0.5], "surface Ti": [-0.14, 0.7]}}, "dipole_of_the_free_adsorbate_debye": 0.04, "work_function_clean_and_covered_eV": [4.06, 3.32], "d_band_centre_of_the_clean_site_from_the_fermi_level_eV": {"Ti": 1.1}, "moments_muB": {"free_adsorbate": 1.0, "clean_slab": 0.57, "slab_with_the_adsorbate": 6.91, "of_which_on_the_adsorbate_by_hirshfeld": -0.34, "sum_of_the_slab's_atoms'_sizes_clean_and_covered": [64.8, 51.0]}, "structure": {"about": "In Å, from the slab's nearest atom, with z along the outward normal.", "cell_ang": [[11.71, 0.0, 0.0], [-5.855, 10.141, 0.0], [0.0, 0.0, 28.0]], "adsorbate": ["Co -3.55 1.54 2.29", "C -1.15 -0.53 1.87", "C -1.53 0.88 2.35", "C -0.24 1.73 2.13", "C 0.92 0.76 1.96", "C 0.37 -0.68 1.92", "H -1.65 -1.33 2.45", "H -1.70 0.86 3.43", "H -0.12 2.46 2.95", "H 1.75 0.85 2.67", "H 0.76 -1.34 2.70", "C -4.03 2.87 3.95", "C -5.11 2.61 3.07", "C -5.39 1.20 3.10", "C -4.47 0.60 4.02", "C -3.66 1.63 4.53", "H -3.59 3.83 4.15", "H -5.71 3.36 2.56", "H -6.32 0.73 2.73", "H -4.43 -0.45 4.27", "H -2.83 1.49 5.22"], "nearest_atoms_of_the_slab": ["Ti 0.00 0.00 0.00", "Ti -1.67 2.61 0.65", "Ti -5.79 0.24 0.55", "Ti -2.90 0.14 0.52", "Ti 1.14 2.52 0.46", "Ti -1.58 -2.37 0.36", "Ti -4.50 2.72 0.39", "Ti 1.35 -2.36 0.41", "Ti 2.82 0.30 0.44", "Ti -5.99 5.30 0.29", "Ti -7.49 2.72 0.22", "Ti -4.48 -2.34 0.29", "Ti -0.16 5.23 0.31"]}}, "as_the_other_functionals_relaxed_it": {"rev-vdW-DF2": {"lattice_longer_by_percent": -0.4, "binding": "Its Co is bonded to 4 Ti of the surface; 3 of its C are each bonded to 2 Ti of the surface; 2 of its C are each bonded to 3 Ti of the surface; 1 of its C is bonded to 1 Ti of the surface; 1 of its H is bonded to 1 Ti of the surface. Within the adsorbate 4 Co–C bonds opened.", "bond_from_its_Co_to_Ti_ang": 2.36}, "vdW-DF2": {"lattice_longer_by_percent": 1.6, "binding": "Its Co is bonded to 4 Ti of the surface; 3 of its C are each bonded to 2 Ti of the surface; 2 of its C are each bonded to 3 Ti of the surface; 1 of its C is bonded to 1 Ti of the surface. Within the adsorbate 4 Co–C bonds opened.", "bond_from_its_Co_to_Ti_ang": 2.38}}, "orbital_levels_from_the_vacuum_eV": {"about": "An empty level within 1.2 eV of the vacuum is left out.", "r²SCAN+rVV10": {"free_adsorbate": {"highest_filled": -3.04, "lowest_empty": -2.17}}}, "notes_on_the_results": {"doubts": ["In rev-vdW-DF2, the DFT code gave the warning unconfirmed_state for the slab with the adsorbate.", "In rev-vdW-DF2, the DFT code gave the warning unconfirmed_state for the clean slab.", "It counts as whole, but has 4 Co–C bonds stretched by over 18%, and so has gone part of the way to a reaction.", "In r²SCAN+rVV10 the slab's magnetism differs much with and without the adsorbate, so that value may include a change of magnetic state."]}, "runs_below": "They are those on the slab with its adsorbate, and any that ran out of memory. The references' had like inputs, and are left out with their warnings. The first steps were stopped after six on purpose, which the DFT code can call a failure.", "run_times": ["relaxations with a learned potential, and not DFT (85 atoms): 20 s on one shared H100.", "search for poses with the learned potential PET-MAD-S 1.6.0 and D3, 2 runs (85 atoms): 970 to 1,691 s each on 16 vCPUs (AMD EPYC).", "search for poses with the learned potential PET-OMat-S 1.0.0 and D3 (85 atoms): 742 s on 16 vCPUs (AMD EPYC).", "run in the DFT code that needed more memory, 6 runs: 254 to 1,489 s each on 8 vCPUs (AMD EPYC, Intel Xeon).", "r²SCAN+rVV10 first steps from several poses in the DFT code, 4 runs (85 atoms): 698 to 3,481 s each on 16 vCPUs (AMD EPYC, Intel Xeon).", "r²SCAN+rVV10 relaxation (85 atoms): 807 s on 16 vCPUs (AMD EPYC).", "r²SCAN+rVV10 single point (85 atoms): 1,404 s on 16 vCPUs (AMD EPYC).", "rev-vdW-DF2 relaxation (85 atoms): 1,206 s on 8 vCPUs (AMD EPYC).", "rev-vdW-DF2 single point (85 atoms): 830 s on 16 vCPUs (AMD EPYC).", "vdW-DF2 relaxation (85 atoms): 626 s on 16 vCPUs (AMD EPYC).", "vdW-DF2 single point (85 atoms): 598 s on 16 vCPUs (AMD EPYC)."]}